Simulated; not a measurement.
{"formula": "K5TlBr6", "space_group": "C2/m", "property": "relaxed structure and formation energy", "method": {"name": "r²SCAN+rVV10", "program": "our DFT code"}, "notes": ["A learned potential took the relaxation's first steps, and DFT finished it. No distortion of lower symmetry was looked for, except any that an order of spins or orbitals brings, so the crystal may be unstable against one.", "The values with spin–orbit coupling rest on a further run, with no atom moved. All the others leave it out. In our tests on six compounds, our DFT code and VASP differed by 0.01 eV per atom on average in the coupling's effect on the formation energy.", "The hull is built from a list of measured and predicted phases of these elements, in the same method. Most of those were relaxed by a learned potential and then loosely by DFT, which in a few left the potential's cell as it was.", "Without spin–orbit coupling, which lowers free atoms of Tl, Pb, Bi and Po, the cohesive energy is too high.", "A label such as K1 counts that element's sites, in the structure's order.", "The formation energy is relative to bcc K, hcp Tl and solid Br₂.", "Our list of phases has no other structure of this formula, so none was compared.", "Without spin–orbit coupling, the gap in r²SCAN+rVV10 of a halide of Tl or Pb is typically about 10% too narrow.", "With spin–orbit coupling a gap in r²SCAN+rVV10 is usually too narrow, so it needn't be nearer the real one than the gap without."], "structure": {"cell": {"a": 8.028, "b": 13.898, "c": 8.022, "beta": 109.48}, "sites": [["K", "2a", 0, 0, 0], ["K", "4g", 0, 0.3353, 0], ["K", "4h", 0, 0.1671, 0.5], ["Tl", "2d", 0, 0.5, 0.5], ["Br", "4i", 0.2465, 0, 0.7512], ["Br", "8j", 0.2473, 0.1685, 0.2475]], "relaxed_in": "r²SCAN+rVV10", "before_relaxation": {"source": "a calculated one from the Alexandria database", "space_group": "C2/m", "cell": {"a": 8.21, "b": 14.214, "c": 8.207, "beta": 109.49}, "sites": [["K", "2a", 0, 0, 0], ["K", "4g", 0, 0.3349, 0], ["K", "4h", 0, 0.1671, 0.5], ["Tl", "2d", 0, 0.5, 0.5], ["Br", "4i", 0.2473, 0, 0.7507], ["Br", "8j", 0.2481, 0.1679, 0.2482]]}}, "values": {"formation_energy_eV_per_atom": -1.803, "energy_above_hull_meV_per_atom": 5, "cohesive_energy_eV_per_atom": 3.12, "band_gap_eV": 4.54, "gap_is_direct": true, "least_direct_gap_eV": 4.54, "density_g_per_cm3": 3.46, "volume_Å3_per_atom": 35.16, "magnetic_order": "none", "formation_energy_with_spin_orbit_eV_per_atom": -1.787, "band_gap_with_spin_orbit_eV": 4.19, "least_direct_gap_with_spin_orbit_eV": 4.19, "dimensions_of_bonding": 3, "is_polar": false, "nearest_neighbours_Å": {"K–Br": 3.25, "Tl–Br": 3.31}, "neighbours": {"K1": "6 Br (2 at 3.25 and 4 at 3.28 Å) [KBr₆ octahedron]", "K2": "6 Br (4 at 3.26 and 2 at 3.28 Å) [KBr₆ octahedron]", "K3": "6 Br (4 at 3.27 and 2 at 3.28 Å) [KBr₆ octahedron]", "Tl": "6 Br at 3.31 Å [TlBr₆ octahedron]", "Br1": "5 K (1 at 3.25, 2 at 3.26 and 2 at 3.27 Å) and 1 Tl at 3.31 Å", "Br2": "5 K (1 at 3.26, 1 at 3.27 and 3 at 3.28 Å) and 1 Tl at 3.31 Å"}, "lowest_mixture_of_other_formulas": [{"formula": "KBr", "space_group": "Fm-3m", "share_of_atoms": 0.833, "formation_energy_eV_per_atom": -1.979, "structure_is_from": "the Materials Project"}, {"formula": "TlBr", "space_group": "Pm-3m", "share_of_atoms": 0.167, "formation_energy_eV_per_atom": -0.954, "structure_is_from": "the Materials Project"}], "energy_above_that_mixture_meV_per_atom": 5}, "notes_on_the_results": {"notes": ["The relaxed crystal is itself among the listed phases, one from Alexandria.", "No moments survive from a start with parallel spins.", "The band gap is direct, at the zone-boundary point k = (0, 0, 0.5). Here k is in the reciprocal axes of the conventional cell."], "on_the_method": {"known_error": "On compounds with a large volume per atom in our tests, it missed measured formation enthalpies by 0.06 eV per atom and volumes by 1.7% on average. Its competing phases and elements may have used any of our builds. Put on one zero, their energies agreed within 0.13 meV per atom in nine of ten, but about one magnetic run in fifty ended in another state."}}, "run_times": {"relaxation_and_ground_state": ["The learned potential PET-MAD, first guess at the structure, which DFT may not use (12 atoms): 16 s on 4 vCPUs (AMD EPYC).", "Our DFT code, r²SCAN+rVV10 single point, 2 runs (12 atoms): 15 s (20 k-points) and 21 s (3×3×3 k-mesh, spin-polarised) on 4 vCPUs (Intel Xeon).", "Our DFT code, r²SCAN+rVV10 relaxation, 2 runs (12 atoms): 5 s (3×3×3 k-mesh, 5 steps) and 7 s (96 k-points, 2 steps) on 16 vCPUs (AMD EPYC).", "Our DFT code, r²SCAN+rVV10 single point with band energies, 2 runs (12 atoms, 3×3×3 k-mesh): 4 s (bands at 26 k-points) and 7 s (bands at 77 k-points) on 16 vCPUs (AMD EPYC).", "Our DFT code, r²SCAN+rVV10+SOC single point with band energies, 2 runs (12 atoms, 20 k-points): 6 s (bands at 11 k-points) and 8 s (with a search for the band edges over many further k-points) on 16 vCPUs (AMD EPYC).", "Together these used 13 vCPU-minutes."]}}